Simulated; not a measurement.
{"formula": "Sc2O3", "space_group": "C2/m", "property": "point defect", "of": {"defect": "O vacancy", "site": ["O", "4i", 0.033, 0, 0.6586]}, "method": {"name": "HSE06 supercell at one k-point, with the atoms held where r²SCAN left them after a search in PBEsol, and corrected for its size", "program": "VASP 6.6.1, with our DFT code for the band gap and the permittivities, and pydefect 0.10.1 for the correction", "known_error": "Seven anion vacancies' levels were 0.5 eV from measured ones on average."}, "notes": ["Charges from +2 to 0 were calculated, in a supercell of 75 atoms whose images lie 9.5 Å apart. There, at one mean-value k-point, away from Γ, VASP relaxed eight defect structures with PBEsol, and then, with r²SCAN, the best at each charge that the defect held. A relaxation stops, often at its first step in the second functional, once it is predicted to gain under 4 meV more in the first or 8 meV in the second, and that gain is counted. One that runs out of steps may have up to 50 meV left. The size correction (after Kumagai and Oba) uses a static permittivity of 22 to 26 by axis. Of three sites it is on the one that is lowest at a charge of +2, by 0.53 and 0.73 eV in PBEsol. Its other charges were started only there, and on another site its levels may differ. Of the five sites that O has, only three were calculated.", "The remaining notes are on the crystal's structure and ground state.", "The gap in r²SCAN is typically 20 to 30% too narrow, by our tests."], "caution": "Some of these results are doubtful; see the notes after them.", "values": {"host_band_gap_eV": 5.23, "stable_charges": [2, 1, 0], "further_charges_may_be_stable": true, "transition_levels": [{"charges": "+2/+1", "above_valence_band_eV": 3.73, "below_conduction_band_eV": 1.5}, {"charges": "+1/0", "above_valence_band_eV": 4.14, "below_conduction_band_eV": 1.09}]}, "structure": {"cell": {"a": 13.244, "b": 3.192, "c": 7.995, "beta": 100.61}, "sites": [["Sc", "4i", 0.1358, 0, 0.4867], ["Sc", "4i", 0.1917, 0, 0.1365], ["Sc", "4i", 0.4689, 0, 0.184], ["O", "2a", 0, 0, 0], ["O", "4i", 0.033, 0, 0.6586], ["O", "4i", 0.2907, 0, 0.3785], ["O", "4i", 0.3263, 0, 0.0349], ["O", "4i", 0.3741, 0, 0.7206]], "relaxed_in": "r²SCAN", "starting_structure": "a calculated one from the Open Quantum Materials Database"}, "ground_state": {"method": "r²SCAN", "program": "our DFT code", "energy_above_hull_meV_per_atom": 66, "magnetic_order": "none"}, "notes_on_the_results": {"notes": ["VASP then ran HSE06 on three of the defect's structures and on the perfect cell, with the atoms held. Those are the states that were stable in r²SCAN or might become so, and the hybrid hasn't tested any other charge. The valence-band top is the perfect cell's highest level, moved by r²SCAN's step from its k-point to the true top, and the gap of 5.2 eV is HSE06's by our DFT code.", "As the Fermi level rises through the gap, the defect's charge goes from +2 to +1, then 0. (+2/+1) lies 3.73 eV above the valence-band top and 1.50 eV below the conduction-band bottom. (+1/0) lies 4.14 eV above the valence-band top and 1.09 eV below the conduction-band bottom. No negative state was found to be stable in the gap.", "Counting from the valence-band top, the study from r²SCAN's energies, in the same gap, has (+2/+1) at 3.55 eV; (+1/0) at 4.04 eV.", "At a charge of +2, its 4 nearest Sc (at first 2.04 to 2.32 Å away) move about 0.25 Å outwards. At a charge of +1, with one unpaired electron and 68% of the atoms' spin on three Sc, its 4 nearest Sc (at first 2.04 to 2.32 Å away) move about 0.1 Å outwards. At a charge of 0, its 4 nearest Sc (at first 2.04 to 2.32 Å away) move by under 0.05 Å on average.", "No run was made at a negative charge, since the search stops where PBEsol shows no level of the defect's own for more electrons, so such a state isn't ruled out.", "HSE06 often makes so wide a gap too narrow, by a few tenths of an eV or, in the widest, by over 2 eV, so levels may lie further from one edge or both than is given, and one just inside the true gap may be missed.", "The remaining notes are on the crystal's structure and ground state.", "The crystal lies 66 meV per atom above another structure of this formula, a measured one (COD 4501808) in space group Ia-3."]}, "run_times": {"this_property": ["Our DFT code, r²SCAN single point (15 atoms, 60 k-points): 5 s on 4 vCPUs (Intel Xeon 6975P-C).", "Our DFT code, HSE06 single point with band energies (15 atoms, 36 k-points, bands at 4 k-points): 59 s on 16 vCPUs (AMD EPYC).", "Our DFT code, r²SCAN single point with band energies (15 atoms, 144 k-points, bands at 4 k-points): 13 s on 4 vCPUs (Intel Xeon 6975P-C).", "Our DFT code, r²SCAN DFPT Γ-point phonons, permittivity and Born charges with their ground state (15 atoms, 60 k-points, further k-points of its own for the field's response): 23 s on 16 vCPUs (AMD EPYC).", "pydefect, finite-size charge corrections, 10 runs: 2 to 3 s each on 4 vCPUs, summing to 27 s.", "Its runs, timed or not, include those on the perfect crystal, and the semilocal search for the defect's structures."]}}